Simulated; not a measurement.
{"formula": "TiNbO4", "space_group": "P2_1/c", "property": "refractive index and optical absorption", "method": {"name": "r²SCAN+U by independent particles, moved to HSE06's gap, without excitons, local fields, phonons or spin–orbit coupling", "program": "dft", "known_error": "We have no test on magnets, and in our tests on 54 other crystals with direct gaps over 1.2 eV, it missed the refractive index measured below the gap by 3% on average."}, "notes": ["Those differ slightly, which adds to the error of any difference between the runs, and can by itself fail a check.", "HSE06 can hold up moments and open a false gap in a compound that is really a metal, as many with one d electron or a mixed valence are.", "The onsets share the error of HSE06's gap. In our tests on seven magnetic oxides of Ti or V, HSE06's gap was 0.9 to 2.2 eV wider than the measured one.", "The remaining notes are on the crystal's structure and ground state.", "r²SCAN+U can choose the wrong magnetic order, or give one to a crystal that really has none.", "A U can give moments to a compound with one d electron that really has none, as it does the metal SrVO₃, and VO₂, whose ions really pair."], "caution": "Some of these results are doubtful; see the notes after them.", "values": {"refractive_index_at_long_wavelengths": 2.5, "electronic_permittivity": 6.26, "refractive_index_at_589_nm": 3.11, "refractive_index_at_589_nm_by_polarisation": {"along b": 2.74, "at 32° from a": 2.74, "at 56° from c": 3.76}, "birefringence_at_long_wavelengths": 0.298, "birefringence_at_589_nm": 1.016, "abbe_number": null, "onset_of_direct_absorption_at_1_per_μm_eV": 1.32, "onset_above_band_gap_eV": 0.34, "onset_of_direct_absorption_at_10_per_μm_eV": 2.13, "direct_absorption_at_589_nm_per_μm": 8.4, "efficiency_of_an_ideal_solar_cell_0.5_μm_thick_by_direct_absorption_percent": 20.7}, "structure": {"cell": {"a": 5.616, "b": 4.728, "c": 5.652, "beta": 114.12}, "sites": [["Ti", "2a", 0, 0, 0], ["Nb", "2d", 0.5, 0, 0.5], ["O", "4e", 0.162, 0.1981, 0.3648], ["O", "4e", 0.3574, 0.7073, 0.665]], "relaxed_in": "r²SCAN+U (U = 1.4 eV on Ti)", "starting_structure": "a calculated one from the Alexandria database"}, "ground_state": {"method": "r²SCAN+U", "program": "dft", "energy_above_hull_meV_per_atom": 6, "magnetic_order": "antiferromagnetic"}, "notes_on_the_results": {"notes": ["Every transition is moved up by 0.71 eV, which makes the least direct gap 1.12 eV, as in HSE06. The band gap in HSE06 is 0.98 eV, and without phonons nothing is absorbed between the two.", "The transition across r²SCAN+U's least direct gap is forbidden or nearly so: its Kane energy 2|p|²/m is under 0.01 eV. No transition at that point up to 3.0 eV higher has a mean Kane energy of 1 eV.", "Some polarisation reaches 1 per μm at 1.26 eV, and at 1.65 eV all of them do, a spread of 0.39 eV. The first polarisation lies at 48° from a and the last at 5° from a, 42° apart.", "Up to 8 eV, the mean ε₂, smoothed by 0.1 eV, has peaks of 6.0 at 2.3 eV and 7.7 at 5.6 eV.", "Light of 589 nm lies above the direct gap, so the index there is the real part of a complex one, which we haven't tested and which can change fast with the wavelength. The mean index doesn't rise from 656 nm to 486, where it is 2.80 and 1.86, so it has no Abbe number.", "Sunlight (AM1.5G) offers 49.4 mA/cm² above the band gap of 0.98 eV, of which a film 500 nm thick on a mirror, with no reflection at its front, absorbs 33.1 by direct transitions. With only the radiative loss of a perfect absorber with that gap, a film's efficiency would be 20.7%. That is as uncertain as the absorption near the edge.", "The shift exceeds the gap that it corrects, so the strength of the absorption near the edge is uncertain. Where that absorption is strong, the index is uncertain too, even at long wavelengths. In a magnet one shift for all transitions is crude, and those within an ion's own shell, which colour many such crystals, are missing.", "The remaining notes are on the crystal's structure and ground state.", "The crystal lies 6 meV per atom above another structure of this formula, one from Alexandria in space group C2/m."]}, "run_times": {"this_property": ["HSE06 single point with band energies (24 atoms, 24 k-points, bands at 6 k-points, spin-polarised): 88 s on 16 vCPUs (AMD EPYC).", "PBEsol+U single point, 2 runs (24 atoms, 12 k-points, spin-polarised): 8 s each on 4 vCPUs (AMD EPYC).", "PBEsol+U search for the lowest filling of the orbitals (24 atoms, 12 k-points, spin-polarised, light settings): 46 s on 4 vCPUs (AMD EPYC).", "HSE06 single point with band energies (24 atoms, 24 k-points, bands at 6 k-points, spin-polarised): 6.3 min on 16 vCPUs (AMD EPYC).", "r²SCAN+U single point with independent-particle optics, 2 runs (24 atoms, 128 k-points, spin-polarised): 66 s (1 k-point for the optics, 68 empty bands) and 18 min (104 empty bands, k·p interpolation between the k-points) on 16 vCPUs (AMD EPYC).", "Together these used 7.1 vCPU-hours."]}}